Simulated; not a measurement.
{"formula": "Co4PdIn5", "space_group": "P4/mmm", "property": "altermagnetism and spin splitting", "method": {"name": "r²SCAN", "program": "dft", "known_error": "Its classing of a given order agreed with a second analysis for all 137 antiferromagnets in our tests, so it is as sure as the calculated order and structure."}, "notes": ["The remaining notes are on the crystal's structure and ground state.", "r²SCAN puts the magnetic metals Cr, Fe and Co too low in energy beside many of their compounds, so one that has been made can seem unstable, most of all where that element is among its competing phases.", "r²SCAN can give a metal moments that are too large, or that the real one lacks, and can choose the wrong order."], "caution": "The crystal's structure or ground state is in some doubt; see the notes after the results.", "values": {"is_altermagnet": false, "largest_spin_moment_within_a_sphere_μB": 1.32}, "structure": {"cell": {"a": 3.145, "c": 15.904}, "sites": [["Pd", "1a", 0, 0, 0], ["Co", "2g", 0, 0, 0.2055], ["Co", "2g", 0, 0, 0.4029], ["In", "1d", 0.5, 0.5, 0.5], ["In", "2h", 0.5, 0.5, 0.1089], ["In", "2h", 0.5, 0.5, 0.3045]], "relaxed_in": "r²SCAN", "starting_structure": "a guess, made by putting other elements into a known structure and scaling its cell"}, "ground_state": {"method": "r²SCAN", "program": "dft", "energy_above_hull_meV_per_atom": 187, "magnetic_order": "antiferromagnetic"}, "notes_on_the_results": {"notes": ["In the calculated order, spins are opposed in all of the Co2–Co2 pairs at 3.09 Å and in none of the Co1–Co2 pairs at 3.14 Å. An element's sites are numbered as they come in the structure. The real crystal's pattern can be another.", "It isn't an altermagnet, since a translation takes one spin's atoms to the other's, which makes the two spins' bands the same at every k-point. None of the orders that were searched is one.", "The remaining notes are on the crystal's structure and ground state.", "In its magnetic order, a distortion strains the crystal by up to 1.5%, which is averaged out in the structure that is given."]}}